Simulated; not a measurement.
{"formula": "Ba3Au4", "space_group": "Cmcm", "property": "electric field gradients and quadrupole couplings", "method": {"name": "r²SCAN", "program": "dft", "known_error": "These runs use's own PAW data, which differ from the ground state's."}, "notes": ["The gradients are for atoms at rest. Vzz is the tensor's principal value of largest size. A coupling is the size of eQVzz/h, for the isotope's tabulated quadrupole moment Q (Stone, IAEA, INDC(NDS)-0833, 2021). A site's number counts its element's sites in the structure's order.", "Spin–orbit coupling is left out, which can move the gradients at and beside Au. In our tests it moved some heavy elements' by next to nothing, and Bi's in Bi₂Se₃ by over half."], "caution": "Some of these results are doubtful; see the notes after them.", "values": {"sites": {"Ba1": {"Vzz_1e21_V_per_m2": 2.86, "asymmetry": 0.66, "isotope": "137Ba", "quadrupole_coupling_size_MHz": 16.3, "highest_NQR_line_MHz": 8.74}, "Ba2": {"Vzz_1e21_V_per_m2": -6.08, "asymmetry": 0.92, "isotope": "137Ba", "quadrupole_coupling_size_MHz": 34.7, "highest_NQR_line_MHz": 19.6}, "Au1": {"Vzz_1e21_V_per_m2": 26.2, "asymmetry": 0.73, "Vzz_axis": "at 88° to its shortest bond (to Au)", "isotope": "197Au", "quadrupole_coupling_size_MHz": 346, "highest_NQR_line_MHz": 188}, "Au2": {"Vzz_1e21_V_per_m2": 11.8, "asymmetry": 0.54, "Vzz_axis": "along a", "isotope": "197Au", "quadrupole_coupling_size_MHz": 156, "highest_NQR_line_MHz": 81.9}, "Au3": {"Vzz_1e21_V_per_m2": 23.5, "asymmetry": 0.16, "Vzz_axis": "at 87° to its shortest bond (to Au)", "isotope": "197Au", "quadrupole_coupling_size_MHz": 311, "highest_NQR_line_MHz": 156}}}, "structure": {"cell": {"a": 4.523, "b": 11.692, "c": 16.266}, "sites": [["Ba", "4c", 0, 0.0571, 0.25], ["Ba", "8f", 0, 0.3283, 0.0961], ["Au", "4a", 0, 0, 0], ["Au", "4c", 0, 0.7714, 0.25], ["Au", "8f", 0, 0.3887, 0.6021]], "relaxed_in": "r²SCAN", "starting_structure": "a calculated one from the Alexandria database"}, "ground_state": {"method": "r²SCAN", "program": "dft", "energy_above_hull_meV_per_atom": 40, "magnetic_order": "none"}, "notes_on_the_results": {"notes": ["By Löwdin's projections in the DFT code, Au1's d orbitals hold 9.75 electrons, and dxy + dx²−y² − (dxz + dyz)/2 − dz² is +0.01, with z along the axis of Vzz; Au2's d orbitals hold 9.71 electrons, and dxy + dx²−y² − (dxz + dyz)/2 − dz² is 0.00, with z along the axis of Vzz; Au3's d orbitals hold 9.72 electrons, and dxy + dx²−y² − (dxz + dyz)/2 − dz² is +0.02, with z along the axis of Vzz. These counts move charge from anions to cations, so they compare only between sites with like neighbours, and to about 0.03 electron. A positive imbalance makes Vzz more positive, but uneven p orbitals, which aren't counted, often outweigh it.", "The gradient at Au1, Au2 and Au3 is less sure than the known error says. Those of linear gold(I) were 11 to 38% too small, and those of square-planar gold(III) up to 1.9 mm/s off, most of all where the measured one is near zero.", "At Ba1 and Ba2, a coarser mesh of k-points may change the gradient by up to a quarter, or by 0.04 × 10²¹ V/m² where it is small.", "Where the asymmetry is near 1, Vzz's sign and axis say little.", "The remaining notes are on the crystal's structure and ground state.", "Another structure of this formula, one built by analogy with a form of Ba₃PdAu₃, in space group Immm, lies 38 meV per atom below the crystal."]}, "run_times": {"this_property": ["r²SCAN single point with electric field gradients (14 atoms, 480 k-points): 2.4 min on 4 vCPUs (Intel Xeon).", "r²SCAN single point with electric field gradients on a coarser k-mesh as a check (14 atoms, 288 k-points): 97 s on 4 vCPUs (Intel Xeon).", "r²SCAN single point (14 atoms, 288 k-points): 29 s on 16 vCPUs (Intel Xeon).", "Together these used 24 vCPU-minutes."]}}